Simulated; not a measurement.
{"formula": "TlCuThSe3", "space_group": "Cmcm", "property": "point defect", "of": {"defect": "Mg on Cu's site"}, "method": {"name": "HSE06 supercell at one k-point, with the atoms held where r²SCAN+rVV10 left them after a search in PBEsol, and corrected for its size", "program": "VASP 6.6.1, with our DFT code for the band gap and the permittivities, and pydefect 0.10.1 for the correction"}, "notes": ["Charges from +1 to −1 were calculated, in a supercell of 48 atoms whose images lie 9.5 Å apart. There, at one mean-value k-point, away from Γ, VASP relaxed ten defect structures with PBEsol, and then, with r²SCAN+rVV10, the best at each charge that the defect held. A relaxation stops, often at its first step in the second functional, once it is predicted to gain under 4 meV more in the first or 8 meV in the second, and that gain is counted. One that runs out of steps may have up to 50 meV left. The size correction (after Kumagai and Oba) uses a static permittivity of 15 to 21 by axis.", "Only the nearest neighbours are listed, so longer bonds may be left out.", "The remaining notes are on the crystal's structure and ground state.", "r²SCAN+rVV10 puts Cu's and Ag's filled d levels too high, so such a compound's gap is typically 0.6 to 1.1 eV too narrow, and can close."], "caution": "Some of these results are doubtful; see the notes after them.", "values": {"host_band_gap_eV": 2.26, "stable_charges": [1, 0], "further_charges_may_be_stable": true, "transition_levels": [{"charges": "+1/0", "above_valence_band_eV": null, "below_conduction_band_eV": null}]}, "structure": {"cell": {"a": 4.173, "b": 14.232, "c": 10.887}, "sites": [["Tl", "4c", 0, 0.2518, 0.25], ["Cu", "4c", 0, 0.5343, 0.25], ["Th", "4a", 0, 0, 0], ["Se", "4c", 0, 0.9328, 0.25], ["Se", "8f", 0, 0.367, 0.5664]], "relaxed_in": "r²SCAN+rVV10", "starting_structure": "a measured one from the Crystallography Open Database"}, "ground_state": {"method": "r²SCAN+rVV10", "program": "our DFT code", "energy_above_hull_meV_per_atom": 0, "magnetic_order": "none"}, "notes_on_the_results": {"notes": ["VASP then ran HSE06 on two of the defect's structures and on the perfect cell, with the atoms held. Those are the states that were stable in r²SCAN or might become so, and the hybrid hasn't tested any other charge. The valence-band top is the perfect cell's highest level, moved by r²SCAN's step from its k-point to the true top, and the gap of 2.3 eV is HSE06's by our DFT code. These values leave out spin–orbit coupling, which narrows the ground state's gap by 0.02 eV.", "A carrier is widely spread in the hybrid. In so small a cell its exchange with itself and the size correction then make its level too deep, so that isn't settled.", "As the Fermi level rises through the gap, the defect's charge goes from +1 to 0. (+1/0) isn't settled, and came out 2.20 eV above the valence-band top and 0.06 eV below the conduction-band bottom. No negative state was found to be stable in the gap (but no starting structure put a second electron into the first one's distortion).", "Counting from the valence-band top, the study from r²SCAN+rVV10's energies, in the same gap, has (+1/0) at 2.02 eV. That study's energy at a charge of 0 isn't plain r²SCAN's, whose self-interaction tends to spread a carrier. The trapped electron's energy is taken from its orbital, as calculated in the same structure without that carrier.", "At a charge of +1, it has 4 Se at 2.51 to 2.58 Å, where Cu had 4 Se at 2.44 to 2.54 Å. At a charge of 0, with one unpaired electron and 82% of the atoms' spin on two Th, it has 4 Se at 2.51 to 2.59 Å, where Cu had 4 Se at 2.44 to 2.54 Å.", "At a charge of 0 a carrier has a wide orbital, which in so small a cell gains up to 0.10 eV too much by exchange with itself, so it may be bound that much less.", "Much of the conduction-band bottom lies on Th, whose 5f levels r²SCAN+rVV10 misplaces, so the defect's levels are less sure than usual. At a charge of −1 the extra electrons spread widely from each of the search's usual starting structures that settled in PBEsol, whose conduction band lies too low. So four distorted starting structures were relaxed again at a k-point where that band lies 0.21 eV higher. The lowest structure that kept those electrons localised gave no such state back at the usual k-point, with its atoms held. A DX centre isn't ruled out."], "on_the_method": {"known_error": "Twenty donors' levels were 0.13 eV from measured ones on average, but the eight deeper than 0.1 eV were 0.3 off and the worst 1.2."}}, "run_times": {"this_property": ["Our DFT code, r²SCAN single point, 2 runs (12 atoms): 15 s (48 k-points) and 26 s (144 k-points) on 4 vCPUs (AMD EPYC).", "Our DFT code, r²SCAN single point with band energies (12 atoms, 48 k-points, bands at 52 k-points): 11 s on 16 vCPUs (AMD EPYC).", "Our DFT code, r²SCAN single point with band energies (12 atoms, 48 k-points, bands at 16 k-points): 23 s on 4 vCPUs (AMD EPYC).", "Our DFT code, HSE06 single point with band energies (12 atoms, 48 k-points, bands at 2 k-points): 3.6 min on 16 vCPUs (Intel Xeon).", "Our DFT code, r²SCAN single point with band energies (12 atoms, 81 k-points, bands at 4 k-points): 17 s on 4 vCPUs (Intel Xeon).", "Our DFT code, r²SCAN DFPT Γ-point phonons, permittivity and Born charges with their ground state (12 atoms, 81 k-points, further k-points of its own for the field's response): 50 s on 16 vCPUs (AMD EPYC).", "pydefect, finite-size charge corrections, 14 runs: 1 to 4 s each on 4 vCPUs, summing to 30 s.", "Its runs, timed or not, include those on the perfect crystal, and the semilocal search for the defect's structures."]}}